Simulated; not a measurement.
{"material": "Ta₂Co on Ga₂AsSb(110)", "family": "metallic compounds on III–V and II–VI semiconductors", "design": {"semiconductor": "Ga2AsSb", "face": "(110)", "contact": "Ta2Co"}, "name": "Ta₂Co on Ga₂AsSb(110)", "semiconductor": "Ga2AsSb", "semiconductor_face": "(110)", "contact": "Ta2Co", "contact_structure": "relaxed from COD 1524529", "contact_space_group": "I4/mcm", "spin": "none, so any magnetic order is left out", "terminating_element": null, "segregated_element": null, "method": "Periodic cells of alternating semiconductor and contact, each with two interfaces and its own orientation of the contact, which takes the strain. The learned potential PET-MAD chose each cell's endings and arrangement. Our DFT code then relaxed all but the semiconductor's middle in r²SCAN (PAW, 480 eV). A barrier joins r²SCAN's Fermi level to the bulk's HSE06 band edges through the electrostatic potential in that middle, with spin–orbit coupling in the valence edge. It and the interface energy are means of the cell's two interfaces. The interface energy is against the bulk semiconductor and the strained contact, whose strain energy is the learned potential's, at the chemical potentials given, which are in the middle of any range that is left free, and against the pure element for any added atoms. That with no reservoir has each cell at the potentials that favour it least, of those that the two crystals allow with the difference between the two mixed elements held as given. A relaxation has settled once its forces are under 0.12 eV/Å and the next step promises under 0.03 eV, or once they are under 0.35 eV/Å and two steps have gained under 0.03 eV.", "check_against_measurements": {"summary": "This method failed its comparison with measurements on such contacts. Against 47 published barriers of cleanly laid contacts on III–V crystals, nearly all pure metals and two on an antimony-covered face, it was 0.30 eV off (root mean square), and 0.19 eV too low on average. The difference between two contacts on one crystal was 0.22 eV off, which is worse than the 0.17 eV of predicting none, though the difference between two semiconductors under one metal did beat that. These compounds, the ordered alloys and interface energies are unchecked. So these values are this method's, and aren't known to be a real contact's.", "properties": {}}, "notes": ["arsenic's chemical potential is against its layers as r²SCAN relaxed them, which lie much further apart than in grey arsenic", "every interface is clean and at 0 K; the search lets the outer 3 to 4 Å of each crystal mix, which for a reactive metal can take up most or all of the contact, as that may be only 11 Å thick", "the search is short and can miss the lowest arrangement, and the barriers have no image lowering or band bending", "the k-mesh is shifted to leave out the zone's centre, so states at a band's very edge aren't sampled; a negative barrier means that the Fermi level lies in the band, and its size is rough", "VASP supplied the band edges' small steps from the k-mesh to the true extrema, and the spin–orbit shift", "the two mixed elements' chemical potentials differ as the energies of formation of GaAs and GaSb do, or as nearly as the contact allows", "Ga₂AsSb is an ordered crystal, which stands for the alloy with equal parts", "a parent compound's calculated gap is 0.2 to 0.4 eV too narrow, so this crystal's is probably narrower than the real alloy's"], "caution": "Some of these results are doubtful; see the notes after them.", "electron_barrier_eV": 0.19, "hole_barrier_eV": 0.22, "hse06_band_gap_eV": 0.41, "interface_energy_J_per_m2": 0.75, "interface_energy_with_no_reservoir_J_per_m2": 0.89, "values_are": "means over the cells", "cells_without_a_result": 0, "barrier_standard_error_eV": 0.14, "barrier_standard_error_is": "from the 0.14 eV by which such a contact's cells usually scatter", "chemical_potentials_against_the_elements_eV": {"Ga": -0.2, "As": -0.63, "Sb": -0.2, "Ta": -0.14, "Co": -0.28}, "cells": [{"contact_face": "(001)", "contact_strains_percent": [3.0, -2.9], "area_angstrom2": 74.0, "formula": "As22Co25Ga40Sb18Ta41", "electron_barrier_eV": 0.19, "hole_barrier_eV": 0.22, "interface_energy_J_per_m2": 0.75, "rough_electron_barriers_at_the_semiconductors_upper_and_lower_faces_from_the_field_in_its_middle_eV": [0.11, 0.27], "k_mesh": [4, 2, 1], "largest_force_eV_per_angstrom": 0.089, "relaxation_settled": true, "thickest_mixed_layer_angstrom": 1.7, "contact_atoms": 66, "contact_atoms_over_3.6_angstrom_from_the_semiconductors": 40, "structure_from_the_learned_potential": {"lattice_angstrom": [[0.0, 5.905, 0.0], [-12.527, 0.0, 0.0], [-5.126, 1.176, 39.528]], "species": ["Co", "Co", "Co", "Co", "Ta", "Ta", "Ta", "Ta", "Ta", "Ta", "Ta", "Ta", "Co", "Co", "Co", "Co", "Ga", "As", "Ga", "Ga", "Ga", "As", "As", "Sb", "Co", "Ga", "Ga", "Sb", "Ga", "Sb", "Ga", "As", "Ga", "As", "As", "Ga", "Ga", "Ga", "Ga", "Sb", "Sb", "Sb", "As", "Ga", "As", "Ga", "As", "Ga", "Ga", "Sb", "Ga", "Sb", "Ga", "Sb", "As", "Ga", "As", "Ga", "As", "Ga", "Ga", "Sb", "Ga", "Sb", "Ga", "Sb", "As", "Ga", "As", "Ga", "As", "Ga", "Ga", "Sb", "Ga", "Sb", "Ga", "Sb", "As", "As", "As", "Ga", "Ga", "Ga", "Ga", "Sb", "Ga", "Sb", "Ga", "Sb", "Ta", "Ga", "Ga", "As", "As", "Ga", "As", "As", "Co", "Co", "Co", "Co", "Ta", "Ta", "Ta", "Ta", "Ta", "Ta", "Ta", "Ta", "Co", "Co", "Co", "Co", "Ta", "Ta", "Ta", "Ta", "Ta", "Ta", "Ta", "Ta", "Co", "Co", "Co", "Co", "Ta", "Ta", "Ta", "Ta", "Ta", "Ta", "Ta", "Ta", "Co", "Co", "Co", "Co", "Ta", "Ta", "Ta", "Ta", "Ta", "Ta", "Ta", "Ta"], "cartesian_positions_angstrom": [[-4.143, 2.506, -16.812], [-7.294, 5.436, -16.822], [-1.022, 5.486, -16.751], [-10.427, 2.506, -16.766], [-3.143, 4.503, -15.682], [-8.29, 1.505, -15.677], [-9.4, 4.484, -15.683], [-6.243, 3.456, -15.692], [-0.019, 3.517, -15.663], [-5.191, 0.517, -15.687], [-11.423, 0.535, -15.63], [-2.058, 1.548, -15.627], [-4.151, 2.576, -14.251], [-7.267, 5.39, -14.251], [-1.109, 5.469, -14.063], [-10.405, 2.467, -14.094], [-0.119, 1.718, -13.589], [-8.207, 3.339, -13.607], [-3.375, 0.385, -13.565], [-9.347, 0.4, -13.476], [-6.342, 1.629, -13.563], [-2.039, 3.403, -13.494], [-5.151, 4.577, -13.488], [-11.357, 4.582, -13.266], [-2.049, 1.559, -12.026], [-10.397, 1.915, -11.662], [-8.429, 6.079, -11.104], [-0.161, 0.286, -11.15], [-3.767, 6.25, -10.934], [-6.173, 1.432, -11.01], [-2.154, 2.754, -9.93], [-4.007, 4.434, -9.314], [-10.43, 3.053, -9.488], [-8.424, 4.498, -9.262], [-0.112, 4.263, -9.287], [-6.227, 3.359, -9.314], [-0.071, 5.784, -7.283], [-4.085, 5.833, -7.259], [-8.354, 5.903, -7.228], [-2.064, 1.565, -7.437], [-10.494, 1.489, -7.355], [-6.214, 1.53, -7.334], [-8.351, 4.429, -5.22], [-10.439, 3.055, -5.22], [-4.176, 4.429, -5.22], [-6.264, 3.055, -5.22], [-12.527, 4.429, -5.22], [-2.088, 3.055, -5.22], [-8.351, 5.803, -3.132], [-10.439, 1.476, -3.132], [-4.176, 5.803, -3.132], [-6.264, 1.476, -3.132], [-12.527, 5.803, -3.132], [-2.088, 1.476, -3.132], [-8.351, 4.429, -1.044], [-10.439, 3.055, -1.044], [-4.176, 4.429, -1.044], [-6.264, 3.055, -1.044], [-12.527, 4.429, -1.044], [-2.088, 3.055, -1.044], [-8.351, 5.803, 1.044], [-10.439, 1.476, 1.044], [-4.176, 5.803, 1.044], [-6.264, 1.476, 1.044], [-12.527, 5.803, 1.044], [-2.088, 1.476, 1.044], [-8.351, 4.429, 3.132], [-10.439, 3.055, 3.132], [-4.176, 4.429, 3.132], [-6.264, 3.055, 3.132], [-12.527, 4.429, 3.132], [-2.088, 3.055, 3.132], [-8.351, 5.803, 5.22], [-10.439, 1.476, 5.22], [-4.176, 5.803, 5.22], [-6.264, 1.476, 5.22], [-12.527, 5.803, 5.22], [-2.088, 1.476, 5.22], [-12.501, 4.39, 7.256], [-4.192, 4.424, 7.314], [-8.337, 4.49, 7.329], [-10.386, 3.097, 7.256], [-2.078, 3.105, 7.262], [-6.288, 3.074, 7.316], [-4.205, 6.003, 9.22], [-2.017, 1.454, 9.292], [-0.082, 5.609, 9.393], [-10.727, 1.621, 9.443], [-8.391, 5.699, 9.588], [-6.296, 1.604, 9.509], [-10.281, 5.725, 11.618], [-5.246, 2.79, 11.765], [-11.367, 2.799, 11.814], [-0.716, 4.578, 11.791], [-4.018, 5.746, 11.883], [-2.084, 1.686, 11.894], [-7.156, 4.556, 11.965], [-8.472, 1.573, 12.177], [-3.037, 3.753, 12.651], [-6.21, 0.695, 12.705], [-9.301, 3.744, 12.734], [-12.355, 0.692, 12.739], [-4.062, 1.748, 13.972], [-1.976, 5.673, 13.992], [-0.903, 2.71, 14.038], [-5.138, 4.658, 14.06], [-10.369, 1.694, 14.11], [-11.374, 4.63, 14.115], [-7.147, 2.711, 14.123], [-8.29, 5.641, 14.149], [-3.017, 3.696, 15.208], [-6.134, 0.728, 15.252], [-12.452, 0.737, 15.262], [-9.278, 3.667, 15.288], [-5.117, 2.721, 16.493], [-11.421, 2.733, 16.532], [-7.139, 4.634, 16.54], [-0.913, 4.65, 16.489], [-8.272, 1.684, 16.541], [-2.015, 1.697, 16.494], [-4.022, 5.679, 16.496], [-10.3, 5.679, 16.539], [-6.139, 0.737, 17.748], [-12.432, 0.729, 17.744], [-9.28, 3.685, 17.755], [-3.02, 3.688, 17.73], [-8.264, 5.68, 18.991], [-2.012, 5.682, 18.976], [-10.293, 1.688, 18.983], [-4.032, 1.694, 18.985], [-11.408, 4.635, 18.988], [-5.133, 4.644, 18.986], [-7.152, 2.725, 18.997], [-0.907, 2.72, 18.981], [-9.278, 3.683, 20.228], [-3.026, 3.687, 20.232], [-12.421, 0.726, 20.22], [-6.145, 0.738, 20.248], [-11.409, 2.72, 21.433], [-5.139, 2.737, 21.465], [-0.896, 4.629, 21.437], [-7.15, 4.643, 21.454], [-2.016, 1.682, 21.444], [-8.27, 1.693, 21.456], [-10.281, 5.676, 21.433], [-4.028, 5.682, 21.455]]}, "structure_relaxed_in_r2scan": {"lattice_angstrom": [[0.0, 5.905, 0.0], [-12.527, 0.0, 0.0], [-5.126, 1.232, 39.609]], "species": ["Co", "Co", "Co", "Co", "Ta", "Ta", "Ta", "Ta", "Ta", "Ta", "Ta", "Ta", "Co", "Co", "Co", "Co", "Ga", "As", "Ga", "Ga", "Ga", "As", "As", "Sb", "Co", "Ga", "Ga", "Sb", "Ga", "Sb", "Ga", "As", "Ga", "As", "As", "Ga", "Ga", "Ga", "Ga", "Sb", "Sb", "Sb", "As", "Ga", "As", "Ga", "As", "Ga", "Ga", "Sb", "Ga", "Sb", "Ga", "Sb", "As", "Ga", "As", "Ga", "As", "Ga", "Ga", "Sb", "Ga", "Sb", "Ga", "Sb", "As", "Ga", "As", "Ga", "As", "Ga", "Ga", "Sb", "Ga", "Sb", "Ga", "Sb", "As", "As", "As", "Ga", "Ga", "Ga", "Ga", "Sb", "Ga", "Sb", "Ga", "Sb", "Ta", "Ga", "Ga", "As", "As", "Ga", "As", "As", "Co", "Co", "Co", "Co", "Ta", "Ta", "Ta", "Ta", "Ta", "Ta", "Ta", "Ta", "Co", "Co", "Co", "Co", "Ta", "Ta", "Ta", "Ta", "Ta", "Ta", "Ta", "Ta", "Co", "Co", "Co", "Co", "Ta", "Ta", "Ta", "Ta", "Ta", "Ta", "Ta", "Ta", "Co", "Co", "Co", "Co", "Ta", "Ta", "Ta", "Ta", "Ta", "Ta", "Ta", "Ta"], "cartesian_positions_angstrom": [[-4.158, 2.448, -16.905], [-7.291, 5.391, -16.904], [-1.024, 5.432, -16.849], [-10.427, 2.44, -16.85], [-3.147, 4.438, -15.704], [-8.304, 1.432, -15.694], [-9.408, 4.414, -15.732], [-6.253, 3.403, -15.715], [-0.03, 3.464, -15.695], [-5.182, 0.469, -15.723], [-11.431, 0.48, -15.67], [-2.053, 1.489, -15.672], [-4.154, 2.527, -14.319], [-7.268, 5.344, -14.326], [-1.113, 5.394, -14.189], [-10.415, 2.383, -14.149], [-0.128, 1.63, -13.597], [-8.202, 3.288, -13.661], [-3.355, 0.375, -13.545], [-9.298, 0.35, -13.444], [-6.316, 1.558, -13.571], [-2.037, 3.329, -13.511], [-5.136, 4.56, -13.557], [-11.355, 4.541, -13.29], [-2.015, 1.536, -12.0], [-10.382, 1.94, -11.706], [-8.416, 6.105, -11.061], [-0.122, 0.292, -11.116], [-3.736, 6.284, -10.913], [-6.156, 1.464, -11.029], [-2.172, 2.728, -9.894], [-4.009, 4.452, -9.309], [-10.436, 3.062, -9.519], [-8.433, 4.511, -9.236], [-0.132, 4.261, -9.278], [-6.236, 3.371, -9.305], [-0.071, 5.793, -7.275], [-4.099, 5.836, -7.245], [-8.361, 5.921, -7.211], [-2.076, 1.558, -7.416], [-10.501, 1.5, -7.366], [-6.22, 1.538, -7.333], [-8.351, 4.429, -5.22], [-10.439, 3.055, -5.22], [-4.176, 4.429, -5.22], [-6.264, 3.055, -5.22], [-12.527, 4.429, -5.22], [-2.088, 3.055, -5.22], [-8.351, 5.803, -3.132], [-10.439, 1.476, -3.132], [-4.176, 5.803, -3.132], [-6.264, 1.476, -3.132], [-12.527, 5.803, -3.132], [-2.088, 1.476, -3.132], [-8.351, 4.429, -1.044], [-10.439, 3.055, -1.044], [-4.176, 4.429, -1.044], [-6.264, 3.055, -1.044], [-12.527, 4.429, -1.044], [-2.088, 3.055, -1.044], [-8.351, 5.803, 1.044], [-10.439, 1.476, 1.044], [-4.176, 5.803, 1.044], [-6.264, 1.476, 1.044], [-12.527, 5.803, 1.044], [-2.088, 1.476, 1.044], [-8.351, 4.429, 3.132], [-10.439, 3.055, 3.132], [-4.176, 4.429, 3.132], [-6.264, 3.055, 3.132], [-12.527, 4.429, 3.132], [-2.088, 3.055, 3.132], [-8.351, 5.803, 5.22], [-10.439, 1.476, 5.22], [-4.176, 5.803, 5.22], [-6.264, 1.476, 5.22], [-12.527, 5.803, 5.22], [-2.088, 1.476, 5.22], [-12.489, 4.394, 7.243], [-4.191, 4.399, 7.303], [-8.324, 4.509, 7.329], [-10.366, 3.12, 7.222], [-2.062, 3.095, 7.278], [-6.292, 3.049, 7.344], [-4.225, 5.976, 9.209], [-2.022, 1.415, 9.284], [-0.034, 5.625, 9.371], [-10.705, 1.672, 9.408], [-8.449, 5.724, 9.58], [-6.326, 1.57, 9.542], [-10.366, 5.76, 11.56], [-5.214, 2.801, 11.765], [-11.344, 2.778, 11.814], [-0.668, 4.613, 11.813], [-4.028, 5.757, 11.933], [-2.044, 1.72, 11.857], [-7.149, 4.536, 11.959], [-8.494, 1.56, 12.173], [-3.046, 3.748, 12.707], [-6.202, 0.679, 12.68], [-9.286, 3.746, 12.733], [-12.398, 0.727, 12.814], [-4.051, 1.765, 13.985], [-1.98, 5.675, 14.002], [-0.908, 2.721, 14.046], [-5.147, 4.671, 14.098], [-10.36, 1.679, 14.121], [-11.374, 4.631, 14.083], [-7.155, 2.72, 14.132], [-8.274, 5.634, 14.138], [-3.026, 3.696, 15.261], [-6.149, 0.732, 15.281], [-12.443, 0.733, 15.307], [-9.29, 3.654, 15.312], [-5.13, 2.728, 16.504], [-11.435, 2.74, 16.548], [-7.144, 4.613, 16.562], [-0.918, 4.635, 16.506], [-8.275, 1.663, 16.548], [-2.025, 1.689, 16.506], [-4.028, 5.694, 16.519], [-10.297, 5.683, 16.538], [-6.147, 0.736, 17.768], [-12.433, 0.726, 17.766], [-9.291, 3.674, 17.774], [-3.029, 3.684, 17.756], [-8.279, 5.688, 19.019], [-2.019, 5.7, 18.992], [-10.3, 1.665, 19.005], [-4.037, 1.672, 19.008], [-11.413, 4.631, 19.004], [-5.146, 4.628, 19.004], [-7.164, 2.744, 19.015], [-0.914, 2.748, 19.001], [-9.284, 3.671, 20.243], [-3.03, 3.688, 20.246], [-12.424, 0.73, 20.233], [-6.146, 0.739, 20.258], [-11.431, 2.74, 21.462], [-5.144, 2.744, 21.5], [-0.908, 4.628, 21.463], [-7.148, 4.63, 21.487], [-2.031, 1.676, 21.474], [-8.27, 1.676, 21.491], [-10.288, 5.695, 21.472], [-4.032, 5.69, 21.479]]}}], "notes_on_the_results": {"notes": ["at electron barriers under 0.19 eV the Fermi level is inside r²SCAN's own conduction band, whose electrons may hold the barrier up", "in its cell the two crystals have mixed, so the interface isn't abrupt: the barrier there is that of the mixed layer found, and not of the contact's own crystal and face, and the interface energy includes the heat of that reaction, as far as this thin cell and short search let it go", "the search could add or remove atoms at the chemical potentials given, as if from a reservoir, and the interface energy includes what that gained; had the two crystals been their only source, with pure elements left over or the alloy's proportions shifted, the same cells would give 0.89 J/m², or less if those elements reacted in turn"]}, "run_times": ["structure search with the learned potential PET-MAD, 5 runs (93 to 213 atoms): 589 to 1,408 s each on 16 vCPUs (AMD EPYC).", "r²SCAN relaxation in our DFT code (146 atoms): 361 s on 16 vCPUs (AMD EPYC).", "r²SCAN single point in our DFT code (146 atoms): 829 s on 16 vCPUs (AMD EPYC)."]}